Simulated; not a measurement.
{"formula": "AgPaI6", "space_group": "C2/m", "property": "electric field gradients and quadrupole couplings", "method": {"name": "r²SCAN+rVV10", "program": "dft", "known_error": "In our tests on 74 crystals, 83 quadrupole couplings of various elements lay typically 10% from the measured ones, and within 25% four times in five, though small ones can be far off."}, "notes": ["The gradients are for atoms at rest. Vzz is the tensor's principal value of largest size. A coupling is the size of eQVzz/h, for the isotope's tabulated quadrupole moment Q (Stone, IAEA, INDC(NDS)-0833, 2021). A site's number counts its element's sites in the structure's order. The gradients are calculated with harder PAW data than usual, which can change the gradients at elements other than Pa by about a tenth.", "Spin–orbit coupling is left out, which can move the gradients at and beside Pa and I. In our tests it moved some heavy elements' by next to nothing, and Bi's in Bi₂Se₃ by over half.", "The remaining notes are on the crystal's structure and ground state.", "Few compounds of Pa have been made, so a missing competing phase is likelier than usual.", "Where empty 5f levels set the gap, that in r²SCAN+rVV10 can be far narrower than a hybrid functional's, and we haven't tested it against measurement.", "With spin–orbit coupling a gap in r²SCAN+rVV10 is usually too narrow, so it needn't be nearer the real one than the gap without."], "values": {"sites": {"Ag": {"Vzz_1e21_V_per_m2": 6.08, "asymmetry": 0.02}, "Pa": {"Vzz_1e21_V_per_m2": 7.43, "asymmetry": 0.28, "Vzz_axis": "at 89° to its shortest bond (to I)"}, "I1": {"Vzz_1e21_V_per_m2": 20.6, "asymmetry": 0.01, "isotope": "127I", "quadrupole_coupling_size_MHz": 342, "highest_NQR_line_MHz": 103}, "I2": {"Vzz_1e21_V_per_m2": -17.9, "asymmetry": 0.29, "isotope": "127I", "quadrupole_coupling_size_MHz": 297, "highest_NQR_line_MHz": 87.7}}}, "structure": {"cell": {"a": 7.362, "b": 12.746, "c": 7.338, "beta": 112.36}, "sites": [["Ag", "2a", 0, 0, 0], ["Pa", "2d", 0, 0.5, 0.5], ["I", "4i", 0.26, 0, 0.7375], ["I", "8j", 0.2516, 0.1682, 0.2487]], "relaxed_in": "r²SCAN+rVV10", "starting_structure": "a calculated one from the Open Quantum Materials Database"}, "ground_state": {"method": "r²SCAN+rVV10", "program": "dft", "energy_above_hull_meV_per_atom": 0, "magnetic_order": "none"}, "run_times": {"this_property": ["r²SCAN+rVV10 single point with electric field gradients (8 atoms, 5×5×5 k-mesh, 800 eV cutoff): 27 s on 16 vCPUs (AMD EPYC)."]}}